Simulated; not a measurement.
{"formula": "Ag2SnTe2Se", "space_group": "Cmc2_1", "property": "lattice thermal conductivity", "of": {"temperature_K": 600}, "method": {"name": "the phonons' Boltzmann equation with three-phonon, four-phonon and isotope scattering, and wave-like tunnelling between branches, on forces from r²SCAN+rVV10", "program": "The DFT code, phono3py 4.13 and FourPhonon 1.3, with our own scripts for the force constants", "known_error": "In our tests near 300 K, some in PBEsol, crystals that were too anharmonic for this method or had imaginary modes came out at 0.3 to 4 times the measured value."}, "notes": ["Te and Se are ordered here on sites with like surroundings, over which a real sample may mix them at random. The conductivity is the ordered model's. Scattering by disorder is left out, so the disordered alloy's may be several times lower, above all where it mixes unlike masses.", "Wavevectors q are in the reciprocal axes of the conventional cell.", "The values leave out spin–orbit coupling.", "The remaining notes are on the crystal's structure and ground state.", "The ground state's two gaps alone don't show whether spin–orbit coupling has inverted the bands.", "r²SCAN+rVV10 puts Cu's and Ag's filled d levels too high, so such a compound's gap is typically 0.6 to 1.1 eV too narrow, and can close."], "caution": "Some of these results are doubtful; see the notes after them.", "structure": {"cell": {"a": 13.449, "b": 7.629, "c": 7.246}, "sites": [["Ag", "8b", 0.1559, 0.1683, 0], ["Sn", "4a", 0, 0.3402, 0.494], ["Te", "8b", 0.1681, 0.1746, 0.379], ["Se", "4a", 0, 0.3385, 0.8631]], "relaxed_in": "r²SCAN+rVV10", "starting_structure": "a calculated one from the Alexandria database"}, "values": {"conductivity_W_per_m_K": null}, "ground_state": {"method": "r²SCAN+rVV10", "program": "dft", "energy_above_hull_meV_per_atom": 58, "magnetic_order": "none"}, "notes_on_the_results": {"notes": ["The conductivity isn't settled, since in displacements as large as thermal motion's at 600 K the cubic forces are 36.8% of the harmonic ones, and we trust force constants of the lattice at rest only up to 30%. The fitted force constants give no imaginary phonon.", "Its phonons' widths are on average 22.1% of their frequencies, counting none as over 100%, where we trust this perturbation theory only up to 8%. Without four-phonon scattering, whose calculated rates are unsure once they are so high, the mean width would be 10.7%. The solution itself came to 0.30 W/(m K), as a mean over directions. That and the figures below may be far off, and count as no values. In our tests, crystals that were too anharmonic mostly came out at 0.4 to 0.9 times their measured conductivities, but CuI at 4 times. The force constants were fitted to the forces in 118 randomly displaced supercells, without the long-range forces of Born charges, for which the crystal's gap in r²SCAN+rVV10 is too narrow.", "By direction, the solution came to 0.29 W/(m K) along a, 0.30 along b and 0.33 along c.", "The heat capacity is 1.33 MJ/(m³ K). In displacements as large as classical thermal motion's, the cubic forces are 37% of the harmonic ones. The strongest bonds set that figure, which says little of a loosely held atom. Over all the modes, most of which carry little heat, the phonons' widths are on average 22.1% of their frequencies, and would be 10.7% without four-phonon scattering. Four-phonon collisions make 42% of the scattering of those that carry the heat.", "Half of the heat is carried by phonons below 18 cm⁻¹, and nine tenths below 76, in a spectrum that reaches 208 and whose widest gap runs from 155 to 177. Half is carried by free paths of over 3.5 nm, in modes that hold 0.63% of the heat capacity. Half is carried by phonons that are faster than 1.3 km/s, and half by those that live longer than 2.9 ps. These medians follow whichever modes still carry the heat, so more scattering can raise them.", "By frequency, in steps of 10 cm⁻¹ from zero, the shares of the heat are 24, 30, 8, 6, 4, 6, 8, 7 and 5%, with 3% above 90. By branch, counted from the lowest at each wavevector, the first 6 carry 24, 27, 5, 2, 1 and 2%, and the other 30 together 38%.", "These are the 8 modes with the largest shares of the heat on this mesh of 810 wavevectors, each with its number of equivalent wavevectors, its frequency, speed and lifetime, and their joint share: branch 2 at q = (0, 1/9, 1/9), ×4, 11 cm⁻¹, 1.5 km/s, 30 ps, 4.1%; branch 1 at q = (1/5, 0, 0), ×2, 7 cm⁻¹, 1.4 km/s, 61 ps, 3.8%; branch 2 at q = (0, 0, 1/9), ×2, 7 cm⁻¹, 1.2 km/s, 67 ps, 3.7%; branch 2 at q = (1/5, 1/9, 1/9), ×8, 13 cm⁻¹, 1.4 km/s, 13 ps, 2.7%; branch 1 at q = (1/5, 1/9, 0), ×4, 8 cm⁻¹, 1.2 km/s, 27 ps, 2.5%; branch 2 at q = (0, 1/9, 0), ×2, 7 cm⁻¹, 1.3 km/s, 41 ps, 2.3%; branch 1 at q = (0, 1/9, 0), ×2, 5 cm⁻¹, 1.1 km/s, 49 ps, 2.1%; branch 2 at q = (1/5, 0, 0), ×2, 7 cm⁻¹, 1.3 km/s, 33 ps, 2.0%. The modes nearest Γ also stand for the longer waves that the mesh misses, so their shares, and those of the lowest frequencies, depend on the mesh. The four-phonon rates are sampled at random, so the lifetime and share of a mode that is scattered mostly that way can be far off.", "It would be 64% higher without four-phonon scattering, the same with one isotope of each element, and the same by relaxation times, which treat every collision as resisting the flow. Tunnelling between modes gives 51% of it, or 0.16 W/(m K), which is left out of the shares of the heat above. Our own correction for the longest sound waves, which phono3py's mesh samples poorly, gives 7% of the conductivity. In grains of 100 nm, whose walls scatter every phonon, it is 0.28 W/(m K), or 93% as much. Of the heat in those grains, tunnelling aside, half is carried below 23 cm⁻¹ and nine tenths below 79, and the lowest three branches carry 49%. With the bulk crystal's tunnelling, the conductivity within such a grain is 0.26 W/(m K) along a, 0.28 along b and 0.30 along c. Tunnelling isn't calculated again for the mean values without four-phonon scattering, with one isotope of each element and in grains, but is held at 0.16 W/(m K).", "By the fitted force constants, the lowest optical mode at Γ is 20 cm⁻¹, moving the atoms mostly along a, with 53% of its kinetic energy on Ag and 32% on Te; and the lowest mode of the waves that double the cell, at q = (1/2, 1/2, 0), is 15 cm⁻¹, with 53% of its kinetic energy on Ag, 31% on Te and 12% on Se. Under 40 cm⁻¹ the fit can be off by tens of cm⁻¹, and can hide a weak instability.", "At 600 K its phonons are strongly damped. Heat then also shifts their frequencies, which is left out, and can change the value by a third or more.", "A separate calculation of its harmonic spectrum, by frozen waves, found no imaginary mode at its own wavevectors."]}, "run_times": {"this_property": ["Drawing of randomly displaced supercells: 1 s on 4 vCPUs (Intel Xeon).", "r²SCAN+rVV10 single point, 62 runs: from 67 s (36 atoms, 24 k-points) to 7.2 min (48 atoms, 18 k-points) on 4 vCPUs, summing to 2.9 h.", "r²SCAN+rVV10 single point, 17 runs: from 4 s (36 atoms, 3×3×3 k-mesh) to 5 s (60 atoms, 36 k-points) on one H100 GPU, summing to 76 s.", "r²SCAN+rVV10 single point, 43 runs: from 18 s (36 atoms, 16 k-points) to 1.9 min (60 atoms, 18 k-points) on 16 vCPUs, summing to 38 min.", "phono3py and FourPhonon, phonon Boltzmann transport with three-phonon scattering and randomly sampled four-phonon processes, after a fit of force constants to given forces (12 atoms, 810 three-phonon q-points): 4.2 min on 16 vCPUs (AMD EPYC).", "Together these used 23 vCPU-hours and 76 s of an H100."]}}